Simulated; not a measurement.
{"formula": "NaTl", "space_group": "Fd-3m", "property": "Bader charges", "method": {"name": "r²SCAN, with Bader's analysis of the density", "program": "our DFT code", "known_error": "In our tests on over 100 crystals, our DFT code's and VASP's mean charges of an element differed by 0.01 e in the median, and by about 0.3 e at most, in perchlorates, where our DFT code's match a calculation with all the electrons."}, "notes": ["A Bader charge is not an oxidation state: in a salt it's usually smaller, and in an alloy it also counts how the atoms share the space.", "Our own script averages the atoms' charges, and gives any maximum of the density on a bond between two like atoms of a non-metal or metalloid to those atoms.", "Electrons between the atoms, as in an electride, count as an atom's unless the density has a maximum there.", "The values leave out spin–orbit coupling."], "caution": "The crystal's structure or ground state is in some doubt; see the notes after the results.", "structure": {"origin_choice": 2, "cell": {"a": 7.489}, "sites": [["Na", "8a", 0.125, 0.125, 0.125], ["Tl", "8b", 0.375, 0.375, 0.375]], "relaxed_in": "r²SCAN", "starting_structure": "a measured one from the Crystallography Open Database"}, "values": {"mean_charges_e": {"Na": 0.78, "Tl": -0.78}, "mean_basin_volumes_Å3": {"Na": 10.9, "Tl": 41.6}}, "ground_state": {"method": "r²SCAN", "program": "our DFT code", "energy_above_hull_meV_per_atom": 0, "magnetic_order": "none"}, "notes_on_the_results": {"notes": ["The remaining notes are on the crystal's structure and ground state.", "Only estimates put some other structures of this formula higher, so one may still be lower. They rest partly on a stored DFT result in VASP's r²SCAN, shifted by a fit to the scale of our DFT code's r²SCAN, and partly on structures that a learned potential relaxed, and DFT didn't.", "Spin–orbit coupling takes the ground state's density of states at the Fermi level from 0.26 to 0.18 per eV per atom."]}, "run_times": {"this_property": ["Our DFT code, r²SCAN single point with Bader charges (4 atoms, 13×13×13 k-mesh): 7 s on 4 vCPUs (AMD EPYC)."]}}